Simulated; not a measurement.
{"formula": "BaCuSi4O10", "space_group": "P4/ncc", "property": "magnetic ordering temperature, exchange couplings and magnons", "method": {"name": "r²SCAN+U (U = 3 eV on Cu) fit to collinear orders' energies, with a classical Monte Carlo", "program": "The DFT code and UppASD 6.0.2", "known_error": "Our tests had too few crystals with such spins to give its error."}, "notes": ["These values belong to the calculated collinear order, which may well not be the real one, and another order would have others.", "The couplings are from the energies of collinear orders, with the relaxed crystal held. 11 runs were made, in cells of up to 128 atoms. The k-meshes have 6 to 18 points.", "Without a U, this fit gave KCuF₃ five times its measured temperature, so with spins on Cu its temperatures may be far too high.", "The remaining notes are on the crystal's structure and ground state.", "In our tests on ten oxides and oxychlorides of divalent Cu, the gap in r²SCAN with a U missed measured ones by 0.4 eV on average, and was from 1.0 too narrow to 0.4 too wide.", "r²SCAN+U can choose the wrong magnetic order, or give one to a crystal that really has none."], "caution": "The crystal's structure or ground state is in some doubt; see the notes after the results.", "values": {"curie_temperature_K": null}, "structure": {"origin_choice": 2, "cell": {"a": 7.459, "c": 16.273}, "sites": [["Ba", "4b", 0.75, 0.25, 0], ["Cu", "4c", 0.25, 0.25, 0.0952], ["Si", "16g", 0.0161, 0.0631, 0.3456], ["O", "8f", 0.527, 0.473, 0.25], ["O", "16g", 0.0008, 0.2218, 0.8637], ["O", "16g", 0.028, 0.1175, 0.091]], "relaxed_in": "r²SCAN+U (U = 3 eV on Cu)", "starting_structure": "a measured one from the Crystallography Open Database"}, "ground_state": {"method": "r²SCAN+U", "program": "dft", "energy_above_hull_meV_per_atom": 3, "magnetic_order": "ferromagnetic", "kind_of_order_is_decided_in_this_method": false}, "notes_on_the_results": {"notes": ["They are fitted to E = −Σ J e·e over pairs of unit vectors, so a positive J favours parallel spins. There are 4 couplings, out to 8.1 Å, which take in those of longer bonds. Of the couplings, 1 is too small to tell from none, and taken as none. The fit misses the energies by 0.00 meV per spin, where those energies span 0.02 meV per spin. The spins are Cu 1.0 μB, by the orders' net moments.", "No coupling reaches 0.01 meV, so its spins are as good as free, and there are no values.", "The remaining notes are on the crystal's structure and ground state.", "The magnetic order is undecided, since the lowest states are too close to rank with confidence."]}, "run_times": {"this_property": ["r²SCAN+U single point, 11 runs (spin-polarised): from 27 s (64 atoms, 18 k-points) to 82 s (128 atoms, 6 k-points) on 16 vCPUs (AMD EPYC), summing to 9.2 min."]}}